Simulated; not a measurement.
{"formula": "SrAgIn4", "space_group": "Cmcm", "property": "Bader charges", "method": {"name": "r²SCAN, with Bader's analysis of the density", "program": "our DFT code", "known_error": "In our tests on over 100 crystals, our DFT code's and VASP's mean charges of an element differed by 0.01 e in the median, and by about 0.3 e at most, in perchlorates, where our DFT code's match a calculation with all the electrons."}, "notes": ["Sites are numbered by element in the order of the structure's list, and are given only where an element's atoms differ by 0.05 e or more.", "A Bader charge is not an oxidation state: in a salt it's usually smaller, and in an alloy it also counts how the atoms share the space.", "Our own script averages the atoms' charges, and gives any maximum of the density on a bond between two like atoms of a non-metal or metalloid to those atoms.", "Electrons between the atoms, as in an electride, count as an atom's unless the density has a maximum there."], "structure": {"cell": {"a": 4.666, "b": 17.394, "c": 7.658}, "sites": [["Sr", "4c", 0, 0.3764, 0.25], ["Ag", "4c", 0, 0.7272, 0.25], ["In", "4a", 0, 0, 0], ["In", "4c", 0, 0.566, 0.25], ["In", "8f", 0, 0.179, 0.0526]], "relaxed_in": "r²SCAN", "starting_structure": "a calculated one from the Alexandria database"}, "values": {"mean_charges_e": {"Sr": 1.35, "Ag": -0.68, "In": -0.17}, "charges_of_unlike_sites_e": {"In1": -0.28, "In2": -0.18, "In3": -0.1}, "mean_basin_volumes_Å3": {"Sr": 20.5, "Ag": 23.4, "In": 27.9}}, "ground_state": {"method": "r²SCAN", "program": "our DFT code", "energy_above_hull_meV_per_atom": 6, "magnetic_order": "none"}, "run_times": {"this_property": ["Our DFT code, r²SCAN single point with Bader charges (12 atoms, 360 k-points): 22 s on 16 vCPUs (AMD EPYC)."]}}